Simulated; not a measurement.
{"formula": "Cu2Au3Zn2", "space_group": "C2/m", "property": "orbital make-up of the electronic states", "method": {"name": "r²SCAN, with Löwdin's projections of the states", "program": "our DFT code", "known_error": "In our tests on 61 crystals, our DFT code and VASP agreed within 0.05 eV on a centre and 1 point on a share nine times in ten, but another choice of orbitals often changes a share by 10 to 60% of itself, and typically moves a centre by 0.1 eV, or by 0.3 for an early metal's d and 0.7 for a metal's p."}, "notes": ["Our DFT code projects the states on free atoms' orbitals, made orthogonal by Löwdin's method, and our own script averages over energy, so counts and shares are approximate.", "A shell's centre is the mean energy of the middle 80% of its filled states, over all its element's atoms, and its marks are the means around their 10% and 90% points. Its count includes its share of the bonds, so a formally empty shell has one too.", "In our tests against measurement (in arXiv:1505.05245 and arXiv:2007.11150), r²SCAN put the d states of Zn and Cd 1.6 to 3.2 eV too high.", "Energies are from the Fermi level, and states are counted down to −12 eV, or −17 for Zn 3d. A shell may have gaps between its marks, so its centre is a mean and needn't be a level. Weight in a distant band can pull a mark far out, and the centre too.", "Densities of states are of both spins, and are converged to about 5%, except beside narrow peaks and in dips. Those at the Fermi level are averaged over about 0.1 eV, so beside a steep edge they take in its tail.", "These states are calculated without spin–orbit coupling, which would split Au 5d."], "caution": "Some of these results are doubtful; see the notes after them.", "values": {"filled_shells": {"Cu 3d": {"electrons_per_atom": 9.8, "centre_eV": -2.9, "lower_mark_eV": -4.6, "upper_mark_eV": -2.1}, "Au 5d": {"electrons_per_atom": 9.8, "centre_eV": -4.82, "lower_mark_eV": -6.6, "upper_mark_eV": -2.9}, "Zn 3d": {"electrons_per_atom": 10.0, "centre_eV": -7.69, "lower_mark_eV": -8.0, "upper_mark_eV": -6.6}}, "states_at_the_fermi_level_per_eV_per_atom": 0.28, "mean_states_per_eV_per_atom_in_ranges_from_the_fermi_level": {"−1.5 to 0 eV": 0.3, "−0.3 to 0 eV": 0.28, "0 to 0.3 eV": 0.29, "0 to 1.5 eV": 0.25}, "shares_at_the_fermi_level_percent": {"Au 5d": 10, "Cu 3d": 9, "Zn 3d": 1, "the rest": 80}, "states_at_the_fermi_level_per_eV_per_atom_of_its_element": {"Cu 3d": 0.086, "Au 5d": 0.067, "Zn 3d": 0.006}}, "structure": {"cell": {"a": 7.658, "b": 4.349, "c": 7.224, "beta": 116.72}, "sites": [["Cu", "4i", 0.1863, 0, 0.402], ["Au", "2a", 0, 0, 0], ["Au", "4i", 0.2264, 0, 0.7849], ["Zn", "4i", 0.4694, 0, 0.2846]], "relaxed_in": "r²SCAN", "starting_structure": "a calculated one from the Alexandria database"}, "ground_state": {"method": "r²SCAN", "program": "our DFT code", "energy_above_hull_meV_per_atom": 58, "magnetic_order": "none"}, "notes_on_the_results": {"notes": ["Within 1.5 eV of the Fermi level the density of states, per eV and atom and averaged over about 0.1 eV, is highest (0.38) at the lower end of that range. Within 1.5 eV of the Fermi level it is lowest (0.22) at +1.25 eV.", "The rest of the states lies in shells that aren't named, such as most elements' outer s, or in no orbital, as between the atoms. At the Fermi level it is so large that the named shells are a poor description. Most metals' empty p shells aren't projected on, so their neighbours' counts and shares take in part of that weight.", "The remaining notes are on the crystal's structure and ground state.", "The crystal's relaxation began in space group P-1 with 7 atoms in the primitive cell, and ended within 0.03 Å of the higher symmetry of space group C2/m."]}, "run_times": {"this_property": ["Our DFT code, r²SCAN single point with density of states (7 atoms, 540 k-points, 3,060-point k-mesh for the density of states): 58 s on 16 vCPUs (AMD EPYC)."]}}